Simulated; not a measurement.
{"formula": "Sr4Hf0.714Ti2.286O10", "space_group": "I4/mmm", "property": "random alloy", "of": {"alloy": "Sr4(Hf1-xTix)3O10", "x": 0.762}, "method": {"name": "r²SCAN on a special quasirandom cell of 119 atoms, at 0 K and without the entropy of mixing; the gap is HSE06's without spin–orbit coupling, self-consistent on one k-point, plus what a dense mesh adds in the end members, and with degenerate band edges averaged", "program": "The DFT code, and icet 4.0 for the arrangement", "known_error": "In our tests on 25 oxides of early transition metals to which it gave 2 to 4 eV, HSE06 missed the measured gap, mostly an edge of absorption, by 0.4 eV on average, and was usually too wide; in 15 alloys, mostly of tetrahedral semiconductors, its bowing was 0.2 eV off on average."}, "notes": ["In our tests two codes' mixing energies differed by up to 1.3 meV per atom, which here would be 0.04 eV in the interaction parameter.", "The distances are means over each shared site's 6 nearest atoms.", "Hf is spread evenly over 2 kinds of site, though real atoms may prefer one.", "The formation energy is relative to fcc Sr (ferromagnetic in r²SCAN, unlike the real metal; the moments lower that metal by about 8 meV per Sr atom), ω-Ti (lower in r²SCAN than its usual form), hcp Hf and O₂ molecules.", "Coordinates of k are in the reciprocal axes of the conventional cell."], "structure": {"cell": {"a": 3.956, "c": 28.359}, "sites": [["Sr", "4e", 0, 0, 0.2972], ["Sr", "4e", 0, 0, 0.431], [{"Hf": 0.238, "Ti": 0.762}, "2a", 0, 0, 0], [{"Hf": 0.238, "Ti": 0.762}, "4e", 0, 0, 0.1407], ["O", "4c", 0, 0.5, 0], ["O", "4e", 0, 0, 0.0699], ["O", "4e", 0, 0, 0.2101], ["O", "8g", 0, 0.5, 0.1395]], "relaxed_in": "r²SCAN", "starting_structure": "one between the relaxed Sr4Hf3O10 and Sr4Ti3O10, both begun in the structure of Sr4Hf3O10, which is a calculated one from the Materials Cloud three-dimensional crystals database, as copied in the data set Massive Atomic Diversity"}, "values": {"band_gap_eV": 3.58, "band_gap_with_spin_orbit_eV": 3.57, "gap_type": "indirect", "valence_top_at": "zone-boundary point k = (0.5, 0.5, 0)", "conduction_bottom_at": "Γ", "least_direct_gap_eV": 3.9, "bowing_at_this_x_eV": 1.31, "end_members_gaps_in_this_structure_eV": {"Sr4Hf3O10": 5.29, "Sr4Ti3O10": 3.36}, "mixing_energy_meV_per_atom": 5.3, "interaction_parameter_eV_per_shared_site": 0.167, "formation_energy_eV_per_atom": -3.438, "density_g_per_cm3": 5.59, "volume_Å3_per_atom": 13.05, "volume_above_vegards_law_percent": 0.0, "mean_nearest_neighbour_distances_Å": {"Hf–O": 2.05, "Ti–O": 1.96}}, "ground_state": {"method": "r²SCAN", "program": "dft", "energy_above_hull_meV_per_atom": 16}, "notes_on_the_results": {"notes": ["By a learned potential, Sr4Hf3O10 would distort in this structure and gain 16 meV per atom. Its energy and volume leave that out, while the alloy's cell was free to distort, so the mixing energy may be too low, and the departure from Vegard's law may be the distortion's.", "Among measured and predicted phases the hull is of Sr3Ti2O7 (I4/mmm), Sr4Ti3O10 (I4/mmm) and SrHfO3 (Pnma), and lies 11 meV per atom below the end members in this structure, from which the mixing energy is taken.", "The structure is the supercell's average, in Sr4Hf3O10's symmetry, and the atoms lie up to 0.37 Å from its sites. A learned potential took the relaxation's first steps, and DFT finished it."]}, "run_times": {"this_property": ["r²SCAN single point, 3 runs (17 atoms): from 6 s (25 k-points) to 12 s (49 k-points, spin-polarised) on 4 vCPUs (AMD EPYC), summing to 29 s.", "r²SCAN relaxation (17 atoms, 49 k-points, 4 steps): 10 s on 4 vCPUs (AMD EPYC).", "r²SCAN single point with band energies, 2 runs (17 atoms, 49 k-points): 7 s (bands at 7 k-points) and 12 s (bands at 34 k-points) on 4 vCPUs (AMD EPYC).", "r²SCAN+SOC single point with band energies (17 atoms, 25 k-points, bands at 9 k-points): 7 s on 16 vCPUs (AMD EPYC).", "The learned potential PET-MAD, first guess at the structure, which DFT may not use (17 atoms): 13 s on 4 vCPUs (Intel Xeon).", "r²SCAN single point, 4 runs (17 atoms): from 12 s to 16 s (both of those: 56 k-points) on 4 vCPUs (AMD EPYC), summing to 56 s.", "r²SCAN relaxation (17 atoms, 49 k-points, 4 steps): 10 s on 4 vCPUs (Intel Xeon).", "r²SCAN relaxation (119 atoms, 2×2×2 k-mesh, 8 steps): 2.0 min on 16 vCPUs (AMD EPYC).", "r²SCAN single point with band energies, 4 runs (17 atoms): from 6 s (7 k-points, bands at 2 k-points) to 16 s (49 k-points, bands at 44 k-points) on 4 vCPUs (AMD EPYC), summing to 38 s.", "r²SCAN single point with band energies (119 atoms, 1 k-point, bands at 3 k-points): 26 s on 16 vCPUs (AMD EPYC).", "The learned potential PET-MAD, relaxations of the shaken end members, with the choice of their supercell (119 atoms): 99 s on 4 vCPUs (Intel Xeon).", "HSE06 single point with band energies, 4 runs (17 atoms, bands at 2 k-points): from 12 s (49 k-points) to 24 s (7 k-points) on 16 vCPUs (AMD EPYC), summing to 74 s.", "icet and the learned potential PET-MAD, search for a special quasirandom structure, and its relaxation to start DFT from (119 atoms): 80 s on 4 vCPUs (Intel Xeon).", "r²SCAN+SOC single point with band energies, 2 runs (17 atoms, 7 k-points, bands at 2 k-points): 13 to 21 s each on 4 vCPUs (AMD EPYC).", "HSE06 single point with unfolded bands (119 atoms, 1 k-point, bands at 2 k-points): 25 min on 16 vCPUs (AMD EPYC).", "Together these used 8.0 vCPU-hours.", "Of these, the runs added for a random alloy's supercell (methods run: r²SCAN, a learned potential, HSE06, r²SCAN+SOC) used 8.0 vCPU-hours.", "A calculation may also rest on runs that weren't added for it.", "Its runs, timed or not, include those on its pure end members."]}}